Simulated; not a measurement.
{"property": "XPS core-level shifts at a defect", "host": "monoclinic HfO₂", "formula": "HfO2", "space_group": "P2_1/c", "defect": "Ba on a site of Hf next to N on a site of O", "symbol": "Ba_Hf–N_O(-1)", "charge": -1, "series": ["Core-level shifts of Ba in monoclinic HfO₂", "Core-level shifts of N in monoclinic HfO₂", "Core-level shifts of the host's atoms around a guest on a site of Hf next to N on a site of O in monoclinic HfO₂"], "method": "Every value is calculated by DFT, and not measured, in the plane-wave PAW program VASP 6.6.1. The cell has 144 sites, on a lattice from r²SCAN in our DFT code, with one mean-value k-point, a cutoff of 410 eV and the PAW files Ba_sv, Hf_sv_GW, N and O. The start is the lowest state of this charge in an earlier search of many sites, shapes and spins, in r²SCAN and HSE06. Its relaxation is in the meta-GGA r²SCAN, as a closed shell. That state's bonds, charges and core levels are used to choose at most three atoms, within 5.5 Å of the defect. On that structure, r²SCAN, the screened hybrid HSE06 and the GGA PBEsol give each one's binding energy as the difference of two total energies (ΔSCF), without and with a whole core hole. Its electron leaves the cell, the valence electrons relax, and the atoms and the other core electrons are held. The hole has no spin, and there is no spin–orbit coupling. Such an energy holds a constant of the PAW file, so only its shift is given, from a reference in the same supercell. Our own code aligns each cell with the perfect one by its far atoms' core levels, and takes out the potential of a charged defect's images, as Kumagai and Oba's point charges (Phys. Rev. B 89, 195205) in the crystal's calculated static permittivity. Bader charges are from critic2, with the smooth valence density summed in the whole density's basins, so they can differ from all-electron ones. The warm-ups start from neutral atoms' density, which in a charged cell draws a harmless warning from VASP's mixer (BRMIX).", "definitions": "A positive shift is to a higher binding energy. It's that between two peaks of one sample, with one Fermi level, in the limit of few defects. A defect that moves the Fermi level also moves all the peaks together, which isn't counted. A charged defect's own potential is counted, with no screening by free carriers or by a nearby defect of the other sign. The initial-state part is from the Kohn–Sham core level in the ground state, and the screening part is the rest, which is negative where the electrons screen the hole better than at the reference. The final state is the one that an SCF with a closed shell reached, and there are no satellites, widths or intensities. Few atoms lie beside a dilute defect, so a shift doesn't show that its peak could be seen. A small v is a vacancy.", "lab_check": "This method missed its lab check, whose mark was a mean miss of 25%. On 36 shifts of a host's atom with one or two known bonds changed, r²SCAN's mean miss was 0.63 eV, or 56% of the measured shifts' mean size (59% in HSE06 and 52% in PBEsol). Of the 34 that were measured at 0.3 eV or more, it gave 33 the right sign and 1 almost no shift, but it gave the smaller shift of Si–H in silicon the wrong sign. All are lines of O, C, Si, Ge or As, so no metal's line was checked, and none was measured at a lone defect in a bulk crystal. They are of the same bond at a surface, at an interface or in a film, where its strain, screening and charge differ. Our shift was too large in 13 of the 14 where our defect was charged (mostly O–H), and too small in 15 of the 22 where it was neutral. On 6 shifts between two forms of a guest, mostly in heavily doped or implanted samples, r²SCAN's mean miss was 2.55 eV (89%), with every sign right. Most of that miss is from two shifts in SiO₂ between forms of opposite charge, which it made about 2.5 times too large.", "known_error": "In our tests in r²SCAN, a cell about twice as large moved 35 shifts at 16 charged defects by a mean 0.02 eV (1.5% of their mean size) and at most 0.08, and 12 shifts at 6 neutral ones by a mean 0.04 eV (6%) and at most 0.15, at a deep defect in silicon. A cutoff of 600 eV with harder PAW files for the light elements moved 20 shifts by a mean 0.01 eV (0.7%). Like atoms' core levels in the perfect cells differ by up to 0.04 eV, and mostly by under 0.01, so a shift of under 0.1 eV means little. Searching 61 defects again, with three times the random moves, found a lower state at 7 of their 183 stable charges (4%).", "notes": ["In our tests on a few gas molecules, this PAW file for Hf, with its frozen core, made Hf 4f shifts from the HfO₂ molecule's line about 0.3 eV (19%) larger than all-electron ΔSCF's in PySCF."], "lines": [{"line": "Ba 3d", "atom": "Ba1", "which": "the defect's own Ba", "neighbours_in_r²SCAN": "8 O at 2.38 to 3.33 Å and 1 N at 2.66 Å", "Bader_charge_in_r²SCAN_e": 1.58, "against": "the line of Ba_Hf(-2) in the same crystal", "shift_eV": {"r²SCAN": 1.28, "HSE06": 1.29, "PBEsol": 1.2}, "agreement_between_methods": "The three methods agree on the sign. They span 0.09 eV, or 7% of their mean size.", "parts_in_r²SCAN_eV": {"initial_state": 1.31, "screening": -0.03}, "alignment_and_images_included_in_r²SCAN_eV": 0.21, "reference_sites_in_r²SCAN": [{"neighbours": "7 O at 2.36 to 2.61 Å", "Bader_charge_e": 1.56}]}, {"line": "N 1s", "atom": "N2", "which": "the defect's own N", "neighbours_in_r²SCAN": "1 O at 1.50 Å, 3 Hf at 2.06 to 2.50 Å and 1 Ba at 2.66 Å", "Bader_charge_in_r²SCAN_e": -0.97, "against": "the line of N_O(-1) in the same crystal", "shift_eV": {"r²SCAN": 2.6, "HSE06": 2.65, "PBEsol": 2.47}, "agreement_between_methods": "The three methods agree on the sign. They span 0.18 eV, or 7% of their mean size.", "parts_in_r²SCAN_eV": {"initial_state": 2.24, "screening": 0.36}, "alignment_and_images_included_in_r²SCAN_eV": 0.0, "reference_sites_in_r²SCAN": [{"neighbours": "4 Hf at 2.10 to 2.17 Å and 4 O at 2.57 to 2.70 Å", "Bader_charge_e": -1.7}]}, {"line": "Hf 4f", "atom": "Hf4", "which": "the Hf whose bonds the defect changes most, or one of several such, which is on or near a site of its own, 2.1 Å from the nearest part of the defect", "neighbours_in_r²SCAN": "6 O at 1.99 to 2.79 Å and 1 N at 2.06 Å", "Bader_charge_in_r²SCAN_e": 2.55, "against": "the line of Hf in the perfect crystal", "shift_eV": {"r²SCAN": -0.44, "HSE06": -0.42, "PBEsol": -0.42}, "agreement_between_methods": "The three methods agree on the sign. They span 0.02 eV, or 5% of their mean size.", "parts_in_r²SCAN_eV": {"initial_state": -0.37, "screening": -0.07}, "alignment_and_images_included_in_r²SCAN_eV": -0.17, "reference_sites_in_r²SCAN": [{"neighbours": "7 O at 2.04 to 2.25 Å", "Bader_charge_e": 2.65}]}], "structure_in_r²SCAN": {"shape": "One Ba lies 0.62 Å from a 7-fold site of Hf, with 8 O at 2.38 to 3.33 Å and 1 N at 2.66 Å. One N lies between the sites, with 1 O at 1.50 Å, 3 Hf at 2.06 to 2.50 Å and 1 Ba at 2.66 Å. A 3-fold site of O is empty, 1.48 Å from the Ba and 1.24 Å from the N. Those two atoms are 2.66 Å apart. The empty site of O is of kind 2 of 2, which has 3 Hf at 2.04 to 2.14 Å in the perfect crystal.", "largest_force_eV_per_Å": 0.04, "triplet_above_the_closed_shell_at_this_structure_and_k_point_eV": 3.68, "nearest_and_most_shifted_atoms": {"columns": "atom, x, y and z (Å from the defect's middle), Bader charge (e), and initial-state shift (eV; Ba 3d, Hf 4f, N 1s and O 1s) from its own site in the perfect crystal, or for one of the defect's own atoms from its reference", "rows": ["Ba1 1.214 0.532 0.365 +1.58 +1.31", "N2 -1.203 -0.335 -0.334 -0.97 +2.24", "O3 -2.470 -0.530 -1.118 -0.94 +1.78", "Hf4 -1.218 -1.977 0.917 +2.55 -0.37", "Hf5 -0.762 0.514 -2.207 +2.54 -0.54", "O6 0.542 2.737 0.957 -1.28 -0.90", "O7 2.567 -0.794 1.867 -1.33 -0.58", "Hf8 -3.298 0.894 0.249 +2.64 -0.07", "O9 0.906 1.517 -1.976 -1.28 -0.56", "O10 2.938 -0.835 -1.006 -1.33 -0.53", "O11 -1.837 2.136 -0.814 -1.35 -0.33", "O12 -2.807 -0.666 1.751 -1.36 -0.24", "O13 -0.322 -0.962 2.494 -1.33 +0.26", "O14 2.890 1.981 1.991 -1.34 -0.67", "O15 0.640 -2.697 0.919 -1.31 +0.28", "O16 0.431 -1.087 -2.643 -1.31 -0.11", "O17 3.346 2.039 -0.838 -1.34 -0.73"]}, "references": {"Ba_Hf(-2)": "One Ba lies on a 7-fold site of Hf, with 7 O at 2.36 to 2.61 Å.", "N_O(-1)": "One N lies on a 4-fold site of O, with 4 Hf at 2.10 to 2.17 Å and 4 O at 2.57 to 2.70 Å. The site of O that holds N is of kind 1 of 2, which has 4 Hf at 2.14 to 2.25 Å in the perfect crystal."}, "primitive_cell_Å": ["5.1136 0.0000 -0.0068", "0.0000 5.1816 0.0000", "-0.8647 0.0000 5.2237"], "supercell_matrix": [[-1, 2, -1], [1, 2, 1], [2, -1, -1]], "nearest_image_Å": 12.4}, "run_times": ["r²SCAN relaxation in VASP, with core levels and a triplet's single point, 3 runs (144 atoms): 472 to 2,510 s each on 16 vCPUs (AMD EPYC, Intel Xeon).", "r²SCAN relaxation of the perfect cell in VASP, with core levels and Bader charges (144 atoms): 341 s on 16 vCPUs (AMD EPYC).", "r²SCAN single point in VASP, and its Bader charges in critic2, 4 runs (144 atoms): 182 to 318 s each on 16 vCPUs (AMD EPYC, Intel Xeon).", "r²SCAN single points without a core hole and with each, in VASP, from a semilocal warm-up, 5 runs (144 atoms): 404 to 1,548 s each on 16 vCPUs (AMD EPYC, Intel Xeon).", "HSE06 single point without a core hole, in VASP, from a semilocal warm-up, 4 runs (144 atoms): 1,096 to 2,095 s each on 16 vCPUs (AMD EPYC, Intel Xeon).", "HSE06 single point with a core hole, in VASP, from a semilocal warm-up, 8 runs (144 atoms): 1,172 to 3,376 s each on 16 vCPUs (AMD EPYC, Intel Xeon).", "PBEsol single points without a core hole and with each, in VASP, from a semilocal warm-up, 5 runs (144 atoms): 282 to 780 s each on 16 vCPUs (AMD EPYC, Intel Xeon).", "PBEsol single point without a core hole, in VASP, from a semilocal warm-up (144 atoms): 222 s on 16 vCPUs (AMD EPYC)."]}